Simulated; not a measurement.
{"formula": "Rb2MnSnBr6", "space_group": "Fm-3m", "property": "relaxed structure and formation energy", "method": {"name": "r²SCAN+U+rVV10 (U = 1.7 eV on Mn)", "program": "dft", "known_error": "On oxides and halides with a U in our tests, it missed measured formation enthalpies by 0.03 eV per atom and volumes by 2% on average. Its competing phases and elements may have used any of our builds. Put on one zero, their energies agreed within 0.13 meV per atom in nine of ten, but about one magnetic run in fifty ended in another state."}, "notes": ["A learned potential took the relaxation's first steps, and DFT finished it. No distortion of lower symmetry was looked for, except any that an order of spins or orbitals brings, so the crystal may be unstable against one.", "The values with spin–orbit coupling rest on a further run, with no atom moved and the spins started along c. All the others leave it out.", "The hull is built from a list of measured and predicted phases of these elements, in the same method. Most of those were relaxed by a learned potential and then loosely by DFT, which in a few left the potential's cell as it was.", "The energies of the metals with a U, and of O₂, F₂ and Cl₂, each have a shift that is fitted to measured formation enthalpies.", "The formation energy is relative to bcc Rb, Mn's fitted energy, grey Sn and solid Br₂.", "Our list of phases has no other structure of this formula, so none was compared.", "Its gap is called direct or indirect in the zone of the magnetic cell, which is twice as large as the crystal's primitive cell and folds its bands.", "In our tests on five chlorides and bromides, the gap in r²SCAN with a U was up to 1.5 eV too narrow.", "r²SCAN+U+rVV10 can choose the wrong magnetic order, or give one to a crystal that really has none."], "values": {"formation_energy_eV_per_atom": -1.411, "energy_above_hull_meV_per_atom": 49, "band_gap_eV": 2.3, "gap_is_direct": false, "least_direct_gap_eV": 2.38, "density_g_per_cm3": 4.02, "volume_Å3_per_atom": 34.06, "magnetic_order": "antiferromagnetic", "kind_of_order_is_decided_in_this_method": true, "net_moment_μB_per_formula_unit": 0.0, "formation_energy_with_spin_orbit_eV_per_atom": -1.405, "band_gap_with_spin_orbit_eV": 2.26, "dimensions_of_bonding": 3, "is_polar": false, "nearest_neighbours_Å": {"Mn–Br": 2.66, "Sn–Br": 2.89, "Rb–Br": 3.92}, "neighbours": {"Rb": "12 Br at 3.92 Å [RbBr₁₂ cuboctahedron]", "Mn": "6 Br at 2.66 Å [MnBr₆ octahedron]", "Sn": "6 Br at 2.89 Å [SnBr₆ octahedron]", "Br": "1 Mn at 2.66 Å, 1 Sn at 2.89 Å (Mn–Br–Sn 180°) and 4 Rb at 3.92 Å"}, "lowest_mixture_of_other_formulas": [{"formula": "RbMnBr3", "space_group": "Pnma", "share_of_atoms": 0.5, "formation_energy_eV_per_atom": -1.585, "structure_is_by_analogy": true}, {"formula": "Rb3Sn2Br7", "space_group": "P2_1/c", "share_of_atoms": 0.3, "formation_energy_eV_per_atom": -1.453, "structure_is_by_analogy": true}, {"formula": "RbSn2Br5", "space_group": "I4/mcm", "share_of_atoms": 0.2, "formation_energy_eV_per_atom": -1.161, "structure_is_from": "the Materials Project"}], "energy_above_that_mixture_meV_per_atom": 49}, "structure": {"cell": {"a": 11.086}, "sites": [["Rb", "8c", 0.25, 0.25, 0.25], ["Mn", "4a", 0, 0, 0], ["Sn", "4b", 0.5, 0.5, 0.5], ["Br", "24e", 0.2395, 0, 0]], "relaxed_in": "r²SCAN+U+rVV10 (U = 1.7 eV on Mn)", "before_relaxation": {"source": "a calculated one from the Open Quantum Materials Database", "space_group": "Fm-3m", "cell": {"a": 11.209}, "sites": [["Rb", "8c", 0.25, 0.25, 0.25], ["Mn", "4a", 0, 0, 0], ["Sn", "4b", 0.5, 0.5, 0.5], ["Br", "24e", 0.2382, 0, 0]]}}, "notes_on_the_results": {"notes": ["Through its 6 Br, Mn shares corners with 6 Sn. Through its 6 Br, Sn shares corners with 6 Mn. That count leaves out Rb.", "Occupations of the d shells' natural orbitals, out of 1 for each spin, with U = 1.7 eV on Mn: Mn, majority 1.00 × 3, 0.99 × 2 and minority 0.11 × 2, 0.03 × 3."]}, "run_times": {"relaxation_and_ground_state": ["The learned potential PET-OMat, first guess at the structure, which DFT may not use (10 atoms): 12 s on 4 vCPUs (AMD EPYC).", "r²SCAN+U+rVV10 single point, 5 runs (spin-polarised): from 10 s (10 atoms, 32 k-points, light settings) to 26 s (20 atoms, 8 k-points, light settings) on 4 vCPUs (Intel Xeon), summing to 77 s.", "r²SCAN+U+rVV10 relaxation (10 atoms, 3×3×3 k-mesh, spin-polarised, 5 steps): 15 s on 4 vCPUs (Intel Xeon).", "r²SCAN+U+rVV10 relaxation, 3 runs (spin-polarised, 2 steps): from 8 s (10 atoms, 128 k-points) to 9 s (20 atoms, 64 k-points) on 16 vCPUs, summing to 26 s.", "r²SCAN+U+rVV10 relaxation (20 atoms, 64 k-points, spin-polarised, 2 steps): 2.5 min on 16 vCPUs (Intel Xeon).", "r²SCAN+U+rVV10 single point (20 atoms, 64 k-points, spin-polarised): 48 s on 16 vCPUs (AMD EPYC).", "r²SCAN+U+rVV10 single point with band energies, 3 runs (20 atoms, spin-polarised): from 6 s (16 k-points, bands at 9 k-points) to 32 s (64 k-points, bands at 25 k-points) on 16 vCPUs, summing to 66 s.", "r²SCAN+U+rVV10+SOC single point with band energies (20 atoms, 16 k-points, bands at 9 k-points): 51 s on 16 vCPUs (Intel Xeon).", "Together these used 99 vCPU-minutes."]}}